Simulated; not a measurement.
{"formula": "Ba8RhP3I4", "space_group": "R-3m", "property": "relaxed structure and formation energy", "method": {"name": "r²SCAN+rVV10", "program": "dft"}, "notes": ["A learned potential took the relaxation's first steps, and DFT finished it. No distortion of lower symmetry was looked for, except any that an order of spins or orbitals brings, so the crystal may be unstable against one.", "The values with spin–orbit coupling rest on a further run, with no atom moved. All the others leave it out.", "The hull is built from a list of measured and predicted phases of these elements, in the same method. Most of those were relaxed by a learned potential and then loosely by DFT, which in a few left the potential's cell as it was.", "In our tests the cohesive energies of 22 transition metals missed by 0.4 eV per atom on average, and a compound carries its elements' errors in proportion.", "A label such as Ba1 counts that element's sites, in the structure's order.", "Our list of phases has no other structure of this formula, so none was compared.", "In our tests on compounds of Rh, Ir, Pd, Pt or Au with oxygen or a halogen, the gap in r²SCAN+rVV10 was typically 30 to 50% narrower than HSE06's, which may itself be too wide."], "caution": "Some of these results are doubtful; see the notes after them.", "values": {"formation_energy_eV_per_atom": -1.529, "energy_above_hull_meV_per_atom": 0, "cohesive_energy_eV_per_atom": 4.03, "band_gap_eV": 1.73, "density_g_per_cm3": 4.78, "volume_Å3_per_atom": 39.11, "magnetic_order": "none", "formation_energy_with_spin_orbit_eV_per_atom": -1.522, "band_gap_with_spin_orbit_eV": 1.72, "dimensions_of_bonding": 3, "is_polar": false, "nearest_neighbours_Å": {"Ba–Rh": 3.11, "Ba–P": 3.17, "Ba–I": 3.65}, "neighbours": {"Ba1": "3 P at 3.18 Å and 3 I at 3.65 Å [BaP₃I₃ octahedron, angles 80 to 95°]", "Ba2": "1 Rh at 3.11 Å, 2 P at 3.17 Å and 3 I (2 at 3.66 and 1 at 3.72 Å)", "Rh": "6 Ba at 3.11 Å [octahedron, angles 85 to 95°]", "P": "6 Ba (4 at 3.17 and 2 at 3.18 Å)", "I1": "6 Ba at 3.72 Å", "I2": "6 Ba (2 at 3.65 and 4 at 3.66 Å)"}, "lowest_mixture_of_other_formulas": [{"formula": "Ba2PI", "space_group": "R-3m", "share_of_atoms": 0.75, "formation_energy_eV_per_atom": -1.711, "structure_is_by_analogy": true}, {"formula": "Ba3RhI2", "space_group": "C2/m", "share_of_atoms": 0.141, "formation_energy_eV_per_atom": -1.193, "structure_is_from": "Alexandria"}, {"formula": "Ba2Rh2I", "space_group": "R-3m", "share_of_atoms": 0.078, "formation_energy_eV_per_atom": -0.82, "structure_is_by_analogy": true}, {"formula": "Ba3Rh", "space_group": "C2/m", "share_of_atoms": 0.031, "formation_energy_eV_per_atom": -0.191, "structure_is_by_analogy": true}], "energy_above_that_mixture_meV_per_atom": -8}, "structure": {"cell": {"a": 9.351, "c": 24.793}, "sites": [["Ba", "6c", 0, 0, 0.2658], ["Ba", "18h", 0.1637, 0.8363, 0.0657], ["Rh", "3a", 0, 0, 0], ["P", "9e", 0.5, 0, 0], ["I", "3b", 0, 0, 0.5], ["I", "9d", 0.5, 0, 0.5]], "relaxed_in": "r²SCAN+rVV10", "before_relaxation": {"source": "a calculated one from the Alexandria database", "space_group": "R-3m", "cell": {"a": 9.445, "c": 25.305}, "sites": [["Ba", "6c", 0, 0, 0.2667], ["Ba", "18h", 0.1647, 0.8353, 0.0653], ["Rh", "3a", 0, 0, 0], ["P", "9e", 0.5, 0, 0], ["I", "3b", 0, 0, 0.5], ["I", "9d", 0.5, 0, 0.5]]}}, "notes_on_the_results": {"notes": ["Through its 3 P and 3 I, Ba1 shares edges with 12 Ba, and corners with 6 Ba (Ba–P/I–Ba 180°). Through its 2 P and 3 I, Ba2 shares edges with 8 Ba, and corners with 9 Ba (Ba–P/I–Ba 78 to 180°). That count leaves out Rh.", "The formation energy is relative to bcc Ba, fcc Rh, black P (measured enthalpies usually start from red P or else from white P, which lies higher) and solid I₂.", "No moments survive from a start with parallel spins.", "Whether the band gap is direct is left open, since the calculated cell is nearly 4 copies of a smaller one, whose bands it folds together."], "on_the_method": {"known_error": "On compounds with a large volume per atom in our tests, it missed measured formation enthalpies by 0.06 eV per atom and volumes by 1.7% on average. Its competing phases and elements may have used any of our builds. Put on one zero, their energies agreed within 0.13 meV per atom in nine of ten, but about one magnetic run in fifty ended in another state."}}, "run_times": {"relaxation_and_ground_state": ["The learned potential PET-MAD, first guess at the structure, which DFT may not use (16 atoms): 12 s on 4 vCPUs (AMD EPYC).", "r²SCAN+rVV10 single point, 2 runs (16 atoms, 16 k-points): 14 s and 19 s (spin-polarised) on 4 vCPUs (Intel Xeon).", "r²SCAN+rVV10 relaxation, 2 runs (16 atoms): 6 s (4×4×4 k-mesh, 2 steps) and 7 s (16 k-points, 5 steps) on 16 vCPUs (AMD EPYC).", "r²SCAN+rVV10 single point with band energies, 2 runs (16 atoms, 16 k-points): 15 s (bands at 26 k-points) and 20 s (bands at 22 k-points) on 16 vCPUs (Intel Xeon).", "r²SCAN+rVV10+SOC single point with band energies (16 atoms, 16 k-points, bands at 6 k-points): 49 s on 16 vCPUs (Intel Xeon).", "Together these used 29 vCPU-minutes."]}}